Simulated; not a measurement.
{"formula": "RbSrInBr6", "space_group": "P-31c", "property": "Bader charges", "method": {"name": "r²SCAN+rVV10, with Bader's analysis of the density", "program": "our DFT code", "known_error": "In our tests on over 100 crystals, our DFT code's and VASP's mean charges of an element differed by 0.01 e in the median, and by about 0.3 e at most, in perchlorates, where our DFT code's match a calculation with all the electrons."}, "notes": ["A Bader charge is not an oxidation state: in a salt it's usually smaller, and in an alloy it also counts how the atoms share the space.", "Our own script averages the atoms' charges, and gives any maximum of the density on a bond between two like atoms of a non-metal or metalloid to those atoms.", "The remaining notes are on the crystal's structure and ground state.", "The gap of a halide in r²SCAN+rVV10 is typically 25 to 35% too narrow, by our tests."], "values": {"mean_charges_e": {"Rb": 0.86, "Sr": 1.6, "In": 1.55, "Br": -0.67}, "mean_basin_volumes_Å3": {"Rb": 29.5, "Sr": 19.8, "In": 15.2, "Br": 43.6}}, "structure": {"cell": {"a": 7.531, "c": 13.799}, "sites": [["Rb", "2b", 0, 0, 0], ["Sr", "2c", "1/3", "2/3", 0.25], ["In", "2d", "2/3", "1/3", 0.25], ["Br", "12i", 0.0348, 0.3888, 0.6345]], "relaxed_in": "r²SCAN+rVV10", "starting_structure": "a calculated one from the Alexandria database"}, "ground_state": {"method": "r²SCAN+rVV10", "program": "our DFT code", "energy_above_hull_meV_per_atom": 51, "magnetic_order": "none"}, "notes_on_the_results": {"notes": ["The basins leave out 4% of the cell, where the density is under 0.001 electrons per bohr³."]}, "run_times": {"this_property": ["Our DFT code, r²SCAN+rVV10 single point with Bader charges (18 atoms, 75 k-points): 17 s on 16 vCPUs (Intel Xeon)."]}}